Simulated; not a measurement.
{"formula": "Zr3O3N2", "space_group": "Cmc2_1", "property": "elastic stiffness", "method": {"name": "r²SCAN, from the stresses under strains of about 1% with the atoms relaxed, at 0 K", "program": "dft", "known_error": "In our tests of r²SCAN on semiconductors and insulators without moments, the bulk modulus was typically 6% from the measured one (167 crystals), and the shear modulus 4%, mostly too high (57)."}, "notes": ["The constants are the independent ones, in Voigt's notation, with x along a and y in the plane of a and b.", "The first three moduli are a polycrystal's, as Hill's means of Reuss's and Voigt's bounds, and they give the sound speeds and the Debye temperature. The hydrostatic bulk modulus is a single crystal's, in the limit of zero pressure. The minimum conductivity is Cahill's estimate of what vibrations alone would carry in the same solid fully disordered, at high temperature, and isn't the crystal's.", "An elastically stable crystal can still have unstable vibrations.", "The remaining notes are on the crystal's structure and ground state.", "The gap in r²SCAN is typically 20 to 30% too narrow, by our tests."], "values": {"bulk_modulus_GPa": 183, "shear_modulus_GPa": 71.7, "young_modulus_GPa": 190, "poisson_ratio": 0.33, "elastically_stable": true, "elastic_constants_GPa": {"C11": 290, "C12": 150, "C13": 120, "C22": 329, "C23": 102, "C33": 293, "C44": 88.0, "C55": 88.1, "C66": 32.7}, "density_g_per_cm3": 5.05, "hydrostatic_bulk_modulus_GPa": 183, "bulk_modulus_bounds_GPa": [183, 184], "shear_modulus_bounds_GPa": [65.7, 77.7], "universal_anisotropy_index": 0.93, "bulk_over_shear_modulus": 2.56, "young_moduli_along_x_y_z_GPa": [201, 245, 237], "linear_compressibilities_along_x_y_z_per_TPa": [1.74, 1.58, 2.15], "longitudinal_sound_speed_km_per_s": 7.43, "transverse_sound_speed_km_per_s": 3.77, "mean_sound_speed_km_per_s": 4.22, "debye_temperature_K": 517, "minimum_lattice_thermal_conductivity_W_per_m_K": 1.4}, "structure": {"cell": {"a": 3.966, "b": 10.741, "c": 10.794}, "sites": [["Zr", "4a", 0, 0.1352, 0], ["Zr", "4a", 0, 0.1372, 0.3839], ["Zr", "4a", 0, 0.1841, 0.69], ["O", "4a", 0, 0.0433, 0.822], ["O", "4a", 0, 0.245, 0.1793], ["O", "4a", 0, 0.308, 0.5203], ["N", "4a", 0, 0.048, 0.5524], ["N", "4a", 0, 0.2924, 0.8636]], "relaxed_in": "r²SCAN", "starting_structure": "a calculated one from the Materials Project"}, "ground_state": {"method": "r²SCAN", "program": "dft", "energy_above_hull_meV_per_atom": 67, "magnetic_order": "none"}, "notes_on_the_results": {"notes": ["The remaining notes are on the crystal's structure and ground state.", "Another structure of this formula, one from the Materials Project in space group Cm, lies 64 meV per atom below the crystal."]}, "run_times": {"this_property": ["r²SCAN relaxation in a fixed cell for the elastic constants, 7 runs (16 atoms, 80 k-points): from 9 s (3 steps) to 22 s (6 steps) on 16 vCPUs (AMD EPYC), summing to 1.9 min."]}}